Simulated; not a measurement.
{"formula": "Ag2HPO4", "space_group": "P3_112", "property": "elastic stiffness", "method": {"name": "r²SCAN, from the stresses under small strains with the atoms relaxed, at 0 K", "program": "dft", "known_error": "In our tests of r²SCAN on semiconductors and insulators without moments, the bulk modulus was typically 6% from the measured one (167 crystals), and the shear modulus 4%, mostly too high (57)."}, "notes": ["The remaining notes are on the crystal's structure and ground state.", "r²SCAN puts Cu's and Ag's filled d levels too high, so such a compound's gap is typically 0.8 to 1.5 eV too narrow, and can close."], "caution": "Some of these results are doubtful; see the notes after them.", "values": {"bulk_modulus_GPa": null, "shear_modulus_GPa": null, "young_modulus_GPa": null, "poisson_ratio": null, "elastically_stable": null, "elastic_constants_GPa": null, "density_g_per_cm3": 5.21}, "structure": {"cell": {"a": 6.319, "c": 8.628}, "sites": [["Ag", "3a", 0.0695, 0.9305, "1/3"], ["Ag", "3a", 0.8003, 0.1997, "1/3"], ["H", "3b", 0.352, 0.648, "5/6"], ["P", "3a", 0.4923, 0.5077, "1/3"], ["O", "6c", 0.1778, 0.4687, 0.8819], ["O", "6c", 0.4065, 0.1466, 0.7466]], "relaxed_in": "r²SCAN", "starting_structure": "a measured one from the Crystallography Open Database"}, "ground_state": {"method": "r²SCAN", "program": "dft", "energy_above_hull_meV_per_atom": 4, "magnetic_order": "none"}, "notes_on_the_results": {"notes": ["Two cells with opposite strains lie on average 0.23 meV per atom lower than they would if their stress were linear in the strain, so the stresses give no reliable elastic constants. That happens where the structure is a shallow saddle at 0 K, so that a small strain of either sign tips its atoms off their places.", "A linear fit to the stresses all the same gives, in GPa, C₁₁ = 68.7, C₁₂ = 77.9, C₁₃ = 73.7, C₃₃ = 100, C₄₄ = 13.8, C₁₅ = −5.9 (atoms relaxed under strains of about 1%, x along a and y in the plane of a and b). By those the crystal would be mechanically unstable, but such a fit can't show that it is. These numbers may be far off, and don't count as results."]}, "run_times": {"this_property": ["r²SCAN relaxation in a fixed cell for the elastic constants, 5 runs (24 atoms, 81 k-points): from 14 s (2 steps) to 69 s (11 steps) on 16 vCPUs (AMD EPYC), summing to 4.5 min."]}}